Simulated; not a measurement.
{"material": "amorphous Si₈₂Na₁₂Ca₆ oxide", "nominal_atomic_percent": {"Ca": 2.17, "Na": 4.35, "O": 63.77, "Si": 29.71}, "how_its_cells_were_made": "The learned potential PET-MAD-S 1.6 cooled 6 melts of about 99 atoms (starting temperature 3900 to 4400 K) at 86 to 97 K/ps, with its pressure corrected to DFT's, to 45% of their starting temperature, and then to 300 K in a few ps. VASP, in r²SCAN+rVV10 without spin, then relaxed each glass's atoms and volume at 0 K. Springs kept the hot anions from pairing. So fast a quench leaves more disorder than a real glass has, and the composition may really crystallise or unmix.", "cells": 6, "density": {"method": "The volume that VASP's r²SCAN+rVV10 gave after the learned potential's quench.", "known_error": "It was 4% from the measured density (root mean square) in 45 oxide glasses and dense films.", "g_per_cm3": 2.36}, "thermal_conductivity": {"method": "Calculated by the harmonic theory of Allen and Feldman, in r²SCAN+rVV10 without spin, by our plane-wave PAW DFT code. That relaxed each cell's atoms again at its volume, to 0.003 eV/Å, and found its force constants by perturbation theory, at 500 eV and Γ. They were interpolated to 4×4×4 wavevectors, with the long-ranged forces of the Born charges. A mode's diffusivity sums its couplings to the others by the heat flux, and we gave that sum's delta function a Gaussian's standard deviation of 1.4 to 1.5 meV, which is four spacings of the lower half of the modes. The modes have Bose–Einstein statistics, and the structure is frozen at every temperature. Anharmonicity, the long free paths of sound waves, any electrons' heat and a film's interfaces are left out.", "known_error": "It usually reads low, and it failed its check on films. For about 55 bulk oxide glasses at room temperature, it gave a median 0.8 of the measured value, and 0.65 to 1.1 for eight in ten. About a quarter of those were measured as diffusivities, which we multiplied by our own heat capacities. For 19 oxide and nitride films the median was 0.8 too, but that range was 0.5 to 1.6, and it predicted the changes between one laboratory's films no better than assuming none. In–Zn and In–Ga–Zn oxides read 0.45 to 0.75, and no oxide of Hf or Zr could be checked. Other temperatures are nearly unchecked, and the cold values can be much lower still, as Si₃N₄'s was at 100 K.", "numerical_tests": "In tests on three to fourteen oxide cells each, other k-points, a higher cutoff or HSE06 moved the value at 300 K by under 2%. Twice the atoms moved Al₂O₃'s by 2%, and SiO₂'s by −1 ± 8%. VASP's force constants, with our own sum, agreed within 3% in two cells.", "at_300_k_w_per_m_k": 0.864, "its_standard_error_over_the_cells": 0.02, "by_cell_at_300_k_w_per_m_k": {"1": 0.75, "2": 0.885, "3": 0.884, "4": 0.903, "5": 0.87, "6": 0.894}, "thermal_diffusivity_at_300_k_mm2_per_s": 0.486, "by_temperature_w_per_m_k": {"100 K": 0.439, "150 K": 0.604, "200 K": 0.718, "250 K": 0.802, "300 K": 0.864, "400 K": 0.951, "500 K": 1.01, "600 K": 1.04}}, "minimum_thermal_conductivity": {"method": "Cahill and Pohl's formula, for comparison, with the speeds of sound from Voigt's averages of VASP's r²SCAN+rVV10 elastic constants. For those a learned potential proposed how the ions follow a strain.", "known_error": "For about 75 oxides and nitrides, the value at 300 K was a median 1.0 times the measured one, and 0.7 to 1.6 for eight in ten. Such cells' Young's moduli average about a fifth under the measured ones, so the speeds are probably a tenth low.", "longitudinal_and_transverse_speeds_km_per_s": [5.59, 3.29], "at_300_k_w_per_m_k": 1.0, "at_high_temperature_w_per_m_k": 1.1}, "thermodynamics": {"method": "Our harmonic sums over the same r²SCAN+rVV10 modes of our DFT code, at constant volume.", "known_error": "They weren't checked against measurements. They leave out anharmonicity, expansion, the glass transition and the configurational entropy.", "heat_capacity_j_per_g_k": {"100 K": 0.289, "150 K": 0.44, "200 K": 0.565, "250 K": 0.668, "300 K": 0.754, "400 K": 0.884, "500 K": 0.973, "600 K": 1.03}, "vibrational_entropy_at_300_k_j_per_k_and_mole_of_atoms": 15.4, "zero_point_energy_mev_per_atom": 98.6}, "vibrations": {"method": "Our sums over the same harmonic r²SCAN+rVV10 modes and Allen–Feldman diffusivities of our DFT code, with the cells pooled. A participation ratio is 1 where all atoms share a mode's energy equally.", "known_error": "They weren't checked against measurements. In four cells of various glasses, VASP's wavenumbers agreed within about 5 cm⁻¹ (root mean square). So small a cell describes the lowest band poorly, and overstates a localised mode's participation ratio.", "columns": ["per cent of the modes", "their mean diffusivity in mm²/s", "per cent of the conductivity at 300 K", "their mean participation ratio at Γ", "per cent of the infrared intensity at Γ, by the Born charges of every cell"], "by_wavenumber_per_cm": {"0 to 100": [7.3, 0.804, 19.3, 0.35, 0.3], "100 to 200": [13.2, 0.658, 27.7, 0.39, 1.1], "200 to 300": [12.3, 0.535, 19.5, 0.45, 1.7], "300 to 400": [12.9, 0.424, 14.5, 0.48, 4.3], "400 to 500": [12.0, 0.333, 9.3, 0.44, 10.9], "500 to 600": [5.1, 0.237, 2.3, 0.38, 2.6], "600 to 700": [4.6, 0.322, 2.3, 0.35, 2.5], "700 to 800": [6.6, 0.292, 2.4, 0.29, 5.7], "800 to 900": [5.6, 0.142, 0.8, 0.19, 6.4], "900 to 1000": [3.7, 0.073, 0.2, 0.08, 15.4], "1000 to 1100": [8.5, 0.18, 0.8, 0.2, 34.1], "1100 to 1200": [6.9, 0.253, 0.7, 0.19, 12.9], "1200 to 1300": [1.6, 0.233, 0.1, 0.09, 2.1]}}, "dielectric_response": {"method": "Perturbation theory in r²SCAN+rVV10 by our DFT code, on a shifted 2×2×2 mesh, with the ions' part from the harmonic modes at Γ. One soft mode can dominate that part in a cell, so these are medians over every cell.", "known_error": "These weren't themselves checked against measurements. In 356 oxide cells both constants were a median 2% above those of a method in VASP, whose static constant erred by about 25% against measured oxides. That one was 1.6 to 1.8 times too high for five of nine films with much La or Zr, and only 0.4 to 0.6 of the four highest measured constants, those of Nb₂O₅, SrTa₂O₆, LaLuO₃ and a bismuth borate.", "electronic_dielectric_constant": 2.24, "static_dielectric_constant": 4.89, "mean_born_charges_e": {"Ca": 2.28, "Na": 1.09, "O": -1.62, "Si": 3.16}}, "run_times": ["r²SCAN+rVV10 relaxation, perturbation theory with a field and Allen–Feldman sums in our DFT code, 6 runs (97 to 103 atoms): 391 to 511 s each on 16 vCPUs (AMD EPYC)."]}